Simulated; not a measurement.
{"material": "monolayer α-In₂Se₃ (octahedral In down) on Pt₃Sn(111)", "family": "contacts to monolayer semiconductors", "design": {"channel": "octa-down-In2Se3", "contact": "Pt3Sn", "face": null}, "system": "monolayer α-In₂Se₃ (octahedral In down) on Pt₃Sn(111)", "channel": "α-In₂Se₃ (octahedral In down)", "contact": "Pt₃Sn", "contact_structure": "L1₂", "contact_face": "(111)", "method": "One unstrained sheet on a slab of the contact, relaxed in r²SCAN+rVV10 by our DFT code, with 0.1 eV of Gaussian smearing, from a structure that the learned potential PET-MAD had chosen and relaxed. The free sheet's HSE06 band edges, with spin–orbit shifts from r²SCAN in VASP, are placed by the electrostatic potential at the sheet's innermost atoms. The values are the cells' weighted mean.", "check_against_measurements": {"summary": "Against published spectra of 18 monolayers on clean conductors (such as those of Bruix et al.), hole barriers were 0.20 eV off (root mean square, and 0.64 at worst), and the change from one channel to another 0.13 eV off, while three monolayer transistors' electron barriers (Xing et al. and Liu et al.) were 0.16 to 0.63 eV under the calculated ones. The change from one contact to another is much less sure: in those spectra it was 0.23 eV off, no better than predicting no change (0.20), and in devices, mostly of thicker flakes that were calculated as one sheet, it was 0.34 eV off against 0.42, a gain that rests on one laboratory's series, with only 5 of 14 large calculated changes measured at half their size or more. One more measured contact gave no result, as its relaxation didn't settle. A later comparison, with one spectrum each of MoSSe, WSSe, PtTe₂, phosphorene, arsenene and PbI₂ (such as that of Sakano et al.), was worse: their hole barriers were 0.38 eV off (0.73 for phosphorene), and a change of channel 0.41 eV, against 0.73 for predicting none. Beyond those, only the dichalcogenides of Mo and W, PtSe₂, InSe and GaSe were compared. The other properties, the metallic compounds and most of the other contacts weren't.", "properties": {"electron barrier": {"bar": "missed, with an error of 0.23 eV in a change of contact in spectra, against 0.20 for predicting no change, though it met the bar in devices and, over all the spectra, for a change of channel", "least_change_taken_as_resolved": "0.45 eV"}, "hole barrier": {"bar": "missed, with an error of 0.23 eV in a change of contact in spectra, against 0.20 for predicting no change, though it met the bar in devices and, over all the spectra, for a change of channel", "least_change_taken_as_resolved": "0.45 eV"}}, "failed": {"a barrier's change between two contacts, against spectra": "an error in a change of 0.23 eV, against a bar of 0.40 and 0.20 for predicting no change, though it beat that against devices"}}, "limits": "This is an ideal, clean and static contact to an undoped sheet, unlike a metal that is evaporated straight onto one. The free sheet's edges are moved rigidly, which leaves out the contact's screening of the gap and the mixing of their states. Barriers read from transistors can be far lower. Only pure Fe, Co and Ni have spin, and no charge density wave is looked for, though a contact's free top layer can relax into one. The sheet can shift one thin slab's work function by up to about 0.3 eV.", "notes": ["its edges are moved with the potential at its middle, so once carriers enter a band that lies on one side, the barriers can be off by about 0.3 eV"], "caution": "Some of these results are doubtful; see the notes after them.", "definitions": "The electron barrier is the sheet's conduction edge less the Fermi level, and the hole barrier the Fermi level less its valence edge. The spacing is between the two facing planes of atoms. The work of separation parts the two without letting either relax.", "free_sheet": {"structure": "α", "lattice_A": [4.028, 4.028], "ionisation_energy_eV": 6.893, "electron_affinity_eV": 5.355}, "values": {"electron_barrier_eV": -0.328, "hole_barrier_eV": 1.865, "work_function_of_slab_underside_eV": 5.112, "vacuum_level_change_on_adding_sheet_eV": -1.097, "rigid_work_of_separation_J_per_m2": 1.004, "spacing_between_outer_planes_A": 2.518}, "cells": [{"contact_thickness": "4 planes", "contact_strains": [-0.032, -0.032], "area_A2": 182.65, "weight": 0.5, "values": {"electron_barrier_eV": -0.314, "hole_barrier_eV": 1.852, "work_function_of_slab_underside_eV": 5.131, "vacuum_level_change_on_adding_sheet_eV": -1.108, "rigid_work_of_separation_J_per_m2": 1.015, "spacing_between_outer_planes_A": 2.517}, "largest_force_eV_per_A": 0.009, "structure_from_learned_potential": {"cell_A": [[-4.028, 13.953, 0.0], [-10.07, -10.465, 0.0], [0.0, 0.0, 31.191]], "symbols": ["Se", "In", "Se", "In", "Se", "Se", "In", "Se", "In", "Se", "Se", "In", "Se", "In", "Se", "Se", "In", "Se", "In", "Se", "Se", "In", "Se", "In", "Se", "Se", "In", "Se", "In", "Se", "Se", "In", "Se", "In", "Se", "Se", "In", "Se", "In", "Se", "Se", "In", "Se", "In", "Se", "Se", "In", "Se", "In", "Se", "Se", "In", "Se", "In", "Se", "Se", "In", "Se", "In", "Se", "Se", "In", "Se", "In", "Se", "Pt", "Pt", "Pt", "Pt", "Pt", "Pt", "Pt", "Pt", "Pt", "Pt", "Pt", "Pt", "Pt", "Pt", "Pt", "Pt", "Pt", "Pt", "Pt", "Pt", "Pt", "Sn", "Sn", "Sn", "Sn", "Sn", "Sn", "Sn", "Pt", "Pt", "Pt", "Pt", "Pt", "Pt", "Pt", "Pt", "Pt", "Pt", "Pt", "Pt", "Pt", "Pt", "Pt", "Pt", "Pt", "Pt", "Pt", "Pt", "Pt", "Sn", "Sn", "Sn", "Sn", "Sn", "Sn", "Sn", "Pt", "Pt", "Pt", "Pt", "Pt", "Pt", "Pt", "Pt", "Pt", "Pt", "Pt", "Pt", "Pt", "Pt", "Pt", "Pt", "Pt", "Pt", "Pt", "Pt", "Pt", "Sn", "Sn", "Sn", "Sn", "Sn", "Sn", "Sn", "Pt", "Pt", "Pt", "Pt", "Pt", "Pt", "Pt", "Pt", "Pt", "Pt", "Pt", "Pt", "Pt", "Pt", "Pt", "Pt", "Pt", "Pt", "Pt", "Pt", "Pt", "Sn", "Sn", "Sn", "Sn", "Sn", "Sn", "Sn"], "positions_A": [[-17.087, -0.565, 23.951], [-17.046, 1.738, 22.671], [-17.043, 1.76, 20.107], [-15.026, 0.565, 18.593], [-16.958, -0.627, 17.091], [-19.033, 2.894, 23.975], [-19.076, 5.222, 22.752], [-19.002, 5.209, 20.201], [-16.988, 4.081, 18.425], [-19.172, 2.909, 17.199], [-21.031, 6.418, 24.047], [-21.083, 8.69, 22.699], [-21.074, 8.668, 20.136], [-19.101, 7.461, 18.442], [-21.178, 6.15, 17.198], [-15.108, 2.92, 24.026], [-15.046, 5.214, 22.733], [-15.072, 5.282, 20.184], [-12.965, 4.082, 18.826], [-14.821, 2.926, 17.179], [-17.052, 6.382, 23.967], [-17.05, 8.71, 22.744], [-17.106, 8.66, 20.194], [-15.115, 7.61, 18.434], [-17.066, 6.388, 16.849], [-19.078, 9.842, 23.978], [-19.058, 12.2, 22.835], [-19.165, 12.207, 20.298], [-17.119, 11.072, 18.812], [-19.034, 9.93, 17.207], [-13.046, 6.401, 23.963], [-13.044, 8.717, 22.691], [-13.064, 8.694, 20.129], [-10.995, 7.59, 18.465], [-13.013, 6.305, 17.205], [-15.034, 9.801, 24.044], [-15.047, 12.201, 23.005], [-15.045, 12.127, 20.471], [-13.048, 11.042, 18.644], [-15.184, 10.06, 17.18], [-17.094, 13.343, 24.179], [-17.051, 15.684, 22.991], [-17.127, 15.711, 20.458], [-15.044, 14.52, 19.082], [-16.938, 13.4, 17.474], [-8.967, 6.393, 23.957], [-9.004, 8.707, 22.699], [-9.011, 8.714, 20.139], [-7.039, 7.525, 18.533], [-9.036, 6.3, 17.073], [-11.023, 9.824, 23.967], [-11.028, 12.202, 22.851], [-10.964, 12.098, 20.317], [-8.97, 10.992, 18.472], [-11.078, 9.968, 17.086], [-12.997, 13.334, 24.191], [-13.033, 15.673, 23.002], [-12.979, 15.735, 20.469], [-11.029, 14.443, 18.858], [-13.116, 13.425, 17.506], [-15.042, 16.888, 24.173], [-15.045, 19.156, 22.82], [-14.982, 19.258, 20.284], [-13.045, 17.995, 18.584], [-15.073, 16.717, 17.473], [-0.075, -0.018, 14.728], [-3.205, 4.479, 14.562], [-5.542, -0.483, 14.719], [-7.819, -5.512, 14.53], [-6.369, 9.016, 14.629], [-8.676, 3.964, 14.496], [-10.974, -1.006, 14.524], [-5.137, 11.428, 14.505], [-4.288, 1.95, 14.558], [-6.632, -3.052, 14.622], [-8.89, -8.05, 14.727], [-7.43, 6.444, 14.533], [-9.752, 1.455, 14.53], [-1.95, 6.906, 14.72], [-12.492, 1.281, 14.527], [-1.554, 2.278, 14.57], [-3.882, -2.681, 14.524], [-10.156, 6.242, 14.605], [-4.686, 6.782, 14.724], [-7.012, 1.826, 14.731], [-9.335, -3.187, 14.504], [-2.75, -0.263, 14.44], [-5.892, 4.262, 14.445], [-8.205, -0.733, 14.588], [-10.474, -5.749, 14.439], [-5.03, -5.234, 14.441], [-11.366, 3.72, 14.569], [-3.577, 9.215, 14.569], [-11.22, 2.159, 12.154], [-10.357, -7.309, 12.154], [-2.589, -1.827, 12.154], [-8.919, 7.142, 12.154], [-3.452, 7.641, 12.154], [-5.754, 2.658, 12.154], [-8.056, -2.326, 12.154], [-12.371, -0.332, 12.154], [-1.438, 0.664, 12.154], [-7.768, 9.634, 12.154], [-10.07, 4.651, 12.154], [-4.603, 5.149, 12.154], [-6.905, 0.166, 12.154], [-9.206, -4.817, 12.154], [-9.638, -0.083, 12.154], [-12.803, 4.402, 12.154], [-5.035, 9.883, 12.154], [-7.336, 4.9, 12.154], [-1.87, 5.398, 12.154], [-4.172, 0.415, 12.154], [-6.473, -4.568, 12.154], [-3.884, 12.375, 12.23], [-3.021, 2.907, 12.23], [-5.322, -2.076, 12.23], [-7.624, -7.06, 12.23], [-6.186, 7.392, 12.23], [-8.487, 2.408, 12.23], [-10.789, -2.575, 12.23], [-8.343, 0.83, 9.8], [-11.508, 5.315, 9.8], [-3.74, 10.797, 9.8], [-6.042, 5.814, 9.8], [-10.645, -4.153, 9.8], [-2.877, 1.329, 9.8], [-5.179, -3.654, 9.8], [-9.494, -1.661, 9.8], [-12.659, 2.824, 9.8], [-4.891, 8.305, 9.8], [-7.193, 3.322, 9.8], [-1.726, 3.82, 9.8], [-4.028, -1.163, 9.8], [-6.33, -6.146, 9.8], [-6.761, -1.412, 9.8], [-9.926, 3.073, 9.8], [-12.227, -1.91, 9.8], [-4.459, 3.571, 9.8], [-9.063, -6.395, 9.8], [-1.295, -0.914, 9.8], [-7.624, 8.056, 9.8], [-11.076, 0.581, 9.738], [-10.213, -8.887, 9.738], [-6.473, 10.548, 9.738], [-8.775, 5.564, 9.738], [-3.309, 6.063, 9.738], [-5.61, 1.08, 9.738], [-7.912, -3.904, 9.738], [-5.466, -0.498, 7.465], [-8.631, 3.986, 7.465], [-10.933, -0.997, 7.465], [-3.165, 4.485, 7.465], [-7.768, -5.482, 7.465], [0.0, 0.0, 7.465], [-6.33, 8.97, 7.465], [-6.617, -2.99, 7.465], [-9.782, 1.495, 7.465], [-2.014, 6.976, 7.465], [-4.316, 1.993, 7.465], [-8.919, -7.973, 7.465], [-5.179, 11.461, 7.465], [-7.48, 6.478, 7.465], [-3.884, -2.741, 7.465], [-7.049, 1.744, 7.465], [-9.35, -3.239, 7.465], [-1.582, 2.242, 7.465], [-10.213, 6.229, 7.465], [-12.515, 1.246, 7.465], [-4.747, 6.727, 7.465], [-8.2, -0.748, 7.0], [-11.364, 3.737, 7.0], [-3.596, 9.219, 7.0], [-5.898, 4.236, 7.0], [-10.501, -5.731, 7.0], [-2.733, -0.249, 7.0], [-5.035, -5.232, 7.0]]}, "structure_after_dft": {"cell_A": [[-4.028, 13.953, 0.0], [-10.07, -10.465, 0.0], [0.0, 0.0, 31.191]], "symbols": ["Se", "In", "Se", "In", "Se", "Se", "In", "Se", "In", "Se", "Se", "In", "Se", "In", "Se", "Se", "In", "Se", "In", "Se", "Se", "In", "Se", "In", "Se", "Se", "In", "Se", "In", "Se", "Se", "In", "Se", "In", "Se", "Se", "In", "Se", "In", "Se", "Se", "In", "Se", "In", "Se", "Se", "In", "Se", "In", "Se", "Se", "In", "Se", "In", "Se", "Se", "In", "Se", "In", "Se", "Se", "In", "Se", "In", "Se", "Pt", "Pt", "Pt", "Pt", "Pt", "Pt", "Pt", "Pt", "Pt", "Pt", "Pt", "Pt", "Pt", "Pt", "Pt", "Pt", "Pt", "Pt", "Pt", "Pt", "Pt", "Sn", "Sn", "Sn", "Sn", "Sn", "Sn", "Sn", "Pt", "Pt", "Pt", "Pt", "Pt", "Pt", "Pt", "Pt", "Pt", "Pt", "Pt", "Pt", "Pt", "Pt", "Pt", "Pt", "Pt", "Pt", "Pt", "Pt", "Pt", "Sn", "Sn", "Sn", "Sn", "Sn", "Sn", "Sn", "Pt", "Pt", "Pt", "Pt", "Pt", "Pt", "Pt", "Pt", "Pt", "Pt", "Pt", "Pt", "Pt", "Pt", "Pt", "Pt", "Pt", "Pt", "Pt", "Pt", "Pt", "Sn", "Sn", "Sn", "Sn", "Sn", "Sn", "Sn", "Pt", "Pt", "Pt", "Pt", "Pt", "Pt", "Pt", "Pt", "Pt", "Pt", "Pt", "Pt", "Pt", "Pt", "Pt", "Pt", "Pt", "Pt", "Pt", "Pt", "Pt", "Sn", "Sn", "Sn", "Sn", "Sn", "Sn", "Sn"], "positions_A": [[-17.085, -0.563, 23.919], [-17.062, 1.759, 22.657], [-17.056, 1.748, 20.102], [-15.031, 0.525, 18.662], [-16.981, -0.552, 17.092], [-19.062, 2.895, 23.953], [-19.106, 5.214, 22.676], [-19.047, 5.2, 20.12], [-17.002, 4.068, 18.365], [-19.197, 2.874, 17.104], [-21.048, 6.419, 24.019], [-21.077, 8.69, 22.671], [-21.09, 8.689, 20.117], [-19.109, 7.492, 18.398], [-21.277, 6.246, 17.048], [-15.11, 2.922, 24.004], [-15.035, 5.201, 22.65], [-15.049, 5.257, 20.094], [-13.028, 4.049, 18.66], [-14.856, 2.784, 17.02], [-17.061, 6.383, 23.851], [-17.064, 8.733, 22.661], [-17.091, 8.705, 20.103], [-15.102, 7.609, 18.35], [-17.096, 6.39, 16.704], [-19.088, 9.86, 23.948], [-19.077, 12.199, 22.778], [-19.112, 12.159, 20.244], [-17.055, 11.056, 18.651], [-19.04, 9.971, 17.109], [-13.049, 6.392, 23.938], [-13.064, 8.701, 22.661], [-13.063, 8.705, 20.108], [-10.98, 7.561, 18.483], [-12.973, 6.304, 17.099], [-15.048, 9.808, 24.008], [-15.049, 12.189, 22.943], [-15.044, 12.143, 20.407], [-13.008, 11.069, 18.681], [-15.046, 10.125, 17.0], [-17.1, 13.338, 24.113], [-17.074, 15.685, 22.941], [-17.119, 15.709, 20.405], [-15.051, 14.527, 19.039], [-16.951, 13.426, 17.429], [-8.983, 6.383, 23.923], [-9.012, 8.708, 22.689], [-9.009, 8.708, 20.147], [-7.028, 7.57, 18.493], [-8.999, 6.287, 17.078], [-11.041, 9.837, 23.929], [-11.029, 12.199, 22.796], [-10.966, 12.175, 20.262], [-9.018, 10.986, 18.478], [-11.118, 9.922, 17.088], [-13.008, 13.343, 24.123], [-13.036, 15.69, 22.945], [-12.992, 15.726, 20.41], [-11.029, 14.512, 18.694], [-13.126, 13.426, 17.462], [-15.056, 16.887, 24.114], [-15.055, 19.166, 22.772], [-15.06, 19.223, 20.237], [-13.078, 18.015, 18.643], [-15.058, 16.724, 17.431], [0.004, 0.0, 14.691], [-3.147, 4.502, 14.646], [-5.499, -0.473, 14.665], [-7.782, -5.474, 14.61], [-6.341, 9.008, 14.67], [-8.642, 3.984, 14.573], [-10.939, -0.987, 14.57], [-5.172, 11.454, 14.587], [-4.336, 1.995, 14.648], [-6.646, -3.016, 14.666], [-8.92, -8.013, 14.662], [-7.48, 6.459, 14.617], [-9.784, 1.483, 14.574], [-2.014, 6.974, 14.687], [-12.501, 1.244, 14.574], [-1.568, 2.217, 14.643], [-3.874, -2.73, 14.603], [-10.176, 6.22, 14.663], [-4.709, 6.738, 14.663], [-7.042, 1.751, 14.698], [-9.347, -3.23, 14.596], [-2.756, -0.262, 14.47], [-5.896, 4.263, 14.474], [-8.223, -0.749, 14.654], [-10.477, -5.749, 14.469], [-5.034, -5.232, 14.474], [-11.346, 3.717, 14.632], [-3.59, 9.238, 14.63], [-11.22, 2.159, 12.178], [-10.357, -7.309, 12.178], [-2.589, -1.827, 12.178], [-8.919, 7.142, 12.178], [-3.452, 7.641, 12.178], [-5.754, 2.658, 12.178], [-8.056, -2.326, 12.178], [-12.371, -0.332, 12.178], [-1.438, 0.664, 12.178], [-7.768, 9.634, 12.178], [-10.07, 4.651, 12.178], [-4.603, 5.149, 12.178], [-6.905, 0.166, 12.178], [-9.206, -4.817, 12.178], [-9.638, -0.083, 12.178], [-12.803, 4.402, 12.178], [-5.035, 9.883, 12.178], [-7.336, 4.9, 12.178], [-1.87, 5.398, 12.178], [-4.172, 0.415, 12.178], [-6.473, -4.568, 12.178], [-3.884, 12.375, 12.291], [-3.021, 2.907, 12.291], [-5.322, -2.076, 12.291], [-7.624, -7.06, 12.291], [-6.186, 7.392, 12.291], [-8.487, 2.408, 12.291], [-10.789, -2.575, 12.291], [-8.343, 0.83, 9.841], [-11.508, 5.315, 9.841], [-3.74, 10.797, 9.841], [-6.042, 5.814, 9.841], [-10.645, -4.153, 9.841], [-2.877, 1.329, 9.841], [-5.179, -3.654, 9.841], [-9.494, -1.661, 9.841], [-12.659, 2.824, 9.841], [-4.891, 8.305, 9.841], [-7.193, 3.322, 9.841], [-1.726, 3.82, 9.841], [-4.028, -1.163, 9.841], [-6.33, -6.146, 9.841], [-6.761, -1.412, 9.841], [-9.926, 3.073, 9.841], [-12.227, -1.91, 9.841], [-4.459, 3.571, 9.841], [-9.063, -6.395, 9.841], [-1.295, -0.914, 9.841], [-7.624, 8.056, 9.841], [-11.076, 0.581, 9.713], [-10.213, -8.887, 9.713], [-6.473, 10.548, 9.713], [-8.775, 5.564, 9.713], [-3.309, 6.063, 9.713], [-5.61, 1.08, 9.713], [-7.912, -3.904, 9.713], [-5.466, -0.498, 7.458], [-8.631, 3.986, 7.458], [-10.933, -0.997, 7.458], [-3.165, 4.485, 7.458], [-7.768, -5.482, 7.458], [0.0, 0.0, 7.458], [-6.33, 8.97, 7.458], [-6.617, -2.99, 7.458], [-9.782, 1.495, 7.458], [-2.014, 6.976, 7.458], [-4.316, 1.993, 7.458], [-8.919, -7.973, 7.458], [-5.179, 11.461, 7.458], [-7.48, 6.478, 7.458], [-3.884, -2.741, 7.458], [-7.049, 1.744, 7.458], [-9.35, -3.239, 7.458], [-1.582, 2.242, 7.458], [-10.213, 6.229, 7.458], [-12.515, 1.246, 7.458], [-4.747, 6.727, 7.458], [-8.2, -0.748, 7.153], [-11.364, 3.737, 7.153], [-3.596, 9.219, 7.153], [-5.898, 4.236, 7.153], [-10.501, -5.731, 7.153], [-2.733, -0.249, 7.153], [-5.035, -5.232, 7.153]]}}, {"contact_thickness": "5 planes", "contact_strains": [-0.032, -0.032], "area_A2": 182.65, "weight": 0.5, "values": {"electron_barrier_eV": -0.341, "hole_barrier_eV": 1.879, "work_function_of_slab_underside_eV": 5.092, "vacuum_level_change_on_adding_sheet_eV": -1.085, "rigid_work_of_separation_J_per_m2": 0.992, "spacing_between_outer_planes_A": 2.519}, "largest_force_eV_per_A": 0.041, "structure_from_learned_potential": {"cell_A": [[-4.028, 13.953, 0.0], [-10.07, -10.465, 0.0], [0.0, 0.0, 33.597]], "symbols": ["Se", "In", "Se", "In", "Se", "Se", "In", "Se", "In", "Se", "Se", "In", "Se", "In", "Se", "Se", "In", "Se", "In", "Se", "Se", "In", "Se", "In", "Se", "Se", "In", "Se", "In", "Se", "Se", "In", "Se", "In", "Se", "Se", "In", "Se", "In", "Se", "Se", "In", "Se", "In", "Se", "Se", "In", "Se", "In", "Se", "Se", "In", "Se", "In", "Se", "Se", "In", "Se", "In", "Se", "Se", "In", "Se", "In", "Se", "Pt", "Pt", "Pt", "Pt", "Pt", "Pt", "Pt", "Pt", "Pt", "Pt", "Pt", "Pt", "Pt", "Pt", "Pt", "Pt", "Pt", "Pt", "Pt", "Pt", "Pt", "Sn", "Sn", "Sn", "Sn", "Sn", "Sn", "Sn", "Pt", "Pt", "Pt", "Pt", "Pt", "Pt", "Pt", "Pt", "Pt", "Pt", "Pt", "Pt", "Pt", "Pt", "Pt", "Pt", "Pt", "Pt", "Pt", "Pt", "Pt", "Sn", "Sn", "Sn", "Sn", "Sn", "Sn", "Sn", "Pt", "Pt", "Pt", "Pt", "Pt", "Pt", "Pt", "Pt", "Pt", "Pt", "Pt", "Pt", "Pt", "Pt", "Pt", "Pt", "Pt", "Pt", "Pt", "Pt", "Pt", "Sn", "Sn", "Sn", "Sn", "Sn", "Sn", "Sn", "Pt", "Pt", "Pt", "Pt", "Pt", "Pt", "Pt", "Pt", "Pt", "Pt", "Pt", "Pt", "Pt", "Pt", "Pt", "Pt", "Pt", "Pt", "Pt", "Pt", "Pt", "Sn", "Sn", "Sn", "Sn", "Sn", "Sn", "Sn", "Pt", "Pt", "Pt", "Pt", "Pt", "Pt", "Pt", "Pt", "Pt", "Pt", "Pt", "Pt", "Pt", "Pt", "Pt", "Pt", "Pt", "Pt", "Pt", "Pt", "Pt", "Sn", "Sn", "Sn", "Sn", "Sn", "Sn", "Sn"], "positions_A": [[-17.087, -0.565, 26.362], [-17.047, 1.738, 25.082], [-17.045, 1.76, 22.519], [-15.029, 0.563, 21.004], [-16.962, -0.626, 19.502], [-19.034, 2.894, 26.386], [-19.076, 5.222, 25.163], [-19.004, 5.21, 22.613], [-16.99, 4.083, 20.837], [-19.171, 2.91, 19.609], [-21.032, 6.418, 26.456], [-21.084, 8.691, 25.11], [-21.073, 8.669, 22.547], [-19.098, 7.461, 20.853], [-21.178, 6.154, 19.608], [-15.108, 2.918, 26.436], [-15.047, 5.214, 25.146], [-15.073, 5.281, 22.596], [-12.967, 4.081, 21.235], [-14.826, 2.925, 19.592], [-17.053, 6.382, 26.38], [-17.052, 8.71, 25.156], [-17.105, 8.66, 22.606], [-15.116, 7.608, 20.846], [-17.065, 6.388, 19.259], [-19.079, 9.843, 26.389], [-19.06, 12.199, 25.243], [-19.166, 12.206, 22.707], [-17.118, 11.071, 21.221], [-19.035, 9.93, 19.617], [-13.046, 6.401, 26.375], [-13.044, 8.716, 25.102], [-13.064, 8.693, 22.541], [-10.996, 7.59, 20.879], [-13.014, 6.305, 19.616], [-15.034, 9.802, 26.454], [-15.048, 12.201, 25.411], [-15.044, 12.128, 22.878], [-13.046, 11.041, 21.054], [-15.183, 10.056, 19.591], [-17.094, 13.343, 26.586], [-17.052, 15.684, 25.398], [-17.128, 15.709, 22.865], [-15.045, 14.52, 21.485], [-16.941, 13.399, 19.881], [-8.967, 6.393, 26.368], [-9.004, 8.707, 25.111], [-9.011, 8.714, 22.551], [-7.039, 7.524, 20.944], [-9.036, 6.303, 19.485], [-11.023, 9.825, 26.378], [-11.028, 12.202, 25.259], [-10.965, 12.1, 22.725], [-8.971, 10.993, 20.884], [-11.077, 9.965, 19.498], [-12.997, 13.335, 26.597], [-13.033, 15.673, 25.408], [-12.98, 15.736, 22.875], [-11.029, 14.444, 21.265], [-13.115, 13.424, 19.913], [-15.043, 16.887, 26.579], [-15.045, 19.157, 25.229], [-14.984, 19.258, 22.694], [-13.046, 17.997, 20.994], [-15.073, 16.719, 19.88], [-0.08, -0.019, 17.144], [-3.211, 4.48, 16.979], [-5.545, -0.484, 17.129], [-7.822, -5.508, 16.947], [-6.373, 9.013, 17.038], [-8.68, 3.968, 16.914], [-10.976, -1.004, 16.94], [-5.137, 11.422, 16.922], [-4.286, 1.944, 16.974], [-6.627, -3.055, 17.032], [-8.888, -8.054, 17.138], [-7.43, 6.439, 16.95], [-9.752, 1.452, 16.946], [-1.946, 6.901, 17.136], [-12.489, 1.283, 16.942], [-1.55, 2.283, 16.986], [-3.876, -2.679, 16.941], [-10.155, 6.246, 17.016], [-4.683, 6.785, 17.133], [-7.01, 1.83, 17.146], [-9.329, -3.185, 16.92], [-2.749, -0.264, 16.838], [-5.892, 4.261, 16.843], [-8.204, -0.732, 16.984], [-10.473, -5.748, 16.838], [-5.03, -5.234, 16.84], [-11.366, 3.72, 16.964], [-3.575, 9.215, 16.965], [-11.22, 2.159, 14.55], [-10.357, -7.309, 14.55], [-2.589, -1.827, 14.55], [-8.919, 7.142, 14.55], [-3.452, 7.641, 14.55], [-5.754, 2.658, 14.55], [-8.056, -2.326, 14.55], [-12.371, -0.332, 14.55], [-1.438, 0.664, 14.55], [-7.768, 9.634, 14.55], [-10.07, 4.651, 14.55], [-4.603, 5.149, 14.55], [-6.905, 0.166, 14.55], [-9.206, -4.817, 14.55], [-9.638, -0.083, 14.55], [-12.803, 4.402, 14.55], [-5.035, 9.883, 14.55], [-7.336, 4.9, 14.55], [-1.87, 5.398, 14.55], [-4.172, 0.415, 14.55], [-6.473, -4.568, 14.55], [-3.884, 12.375, 14.661], [-3.021, 2.907, 14.661], [-5.322, -2.076, 14.661], [-7.624, -7.06, 14.661], [-6.186, 7.392, 14.661], [-8.487, 2.408, 14.661], [-10.789, -2.575, 14.661], [-8.343, 0.83, 12.186], [-11.508, 5.315, 12.186], [-3.74, 10.797, 12.186], [-6.042, 5.814, 12.186], [-10.645, -4.153, 12.186], [-2.877, 1.329, 12.186], [-5.179, -3.654, 12.186], [-9.494, -1.661, 12.186], [-12.659, 2.824, 12.186], [-4.891, 8.305, 12.186], [-7.193, 3.322, 12.186], [-1.726, 3.82, 12.186], [-4.028, -1.163, 12.186], [-6.33, -6.146, 12.186], [-6.761, -1.412, 12.186], [-9.926, 3.073, 12.186], [-12.227, -1.91, 12.186], [-4.459, 3.571, 12.186], [-9.063, -6.395, 12.186], [-1.295, -0.914, 12.186], [-7.624, 8.056, 12.186], [-11.076, 0.581, 12.148], [-10.213, -8.887, 12.148], [-6.473, 10.548, 12.148], [-8.775, 5.564, 12.148], [-3.309, 6.063, 12.148], [-5.61, 1.08, 12.148], [-7.912, -3.904, 12.148], [-5.466, -0.498, 9.806], [-8.631, 3.986, 9.806], [-10.933, -0.997, 9.806], [-3.165, 4.485, 9.806], [-7.768, -5.482, 9.806], [0.0, 0.0, 9.806], [-6.33, 8.97, 9.806], [-6.617, -2.99, 9.806], [-9.782, 1.495, 9.806], [-2.014, 6.976, 9.806], [-4.316, 1.993, 9.806], [-8.919, -7.973, 9.806], [-5.179, 11.461, 9.806], [-7.48, 6.478, 9.806], [-3.884, -2.741, 9.806], [-7.049, 1.744, 9.806], [-9.35, -3.239, 9.806], [-1.582, 2.242, 9.806], [-10.213, 6.229, 9.806], [-12.515, 1.246, 9.806], [-4.747, 6.727, 9.806], [-8.2, -0.748, 9.784], [-11.364, 3.737, 9.784], [-3.596, 9.219, 9.784], [-5.898, 4.236, 9.784], [-10.501, -5.731, 9.784], [-2.733, -0.249, 9.784], [-5.035, -5.232, 9.784], [-2.589, -1.827, 7.477], [-5.754, 2.658, 7.477], [-8.056, -2.326, 7.477], [-10.357, -7.309, 7.477], [-8.919, 7.142, 7.477], [-11.22, 2.159, 7.477], [-3.452, 7.641, 7.477], [-7.768, 9.634, 7.477], [-6.905, 0.166, 7.477], [-9.206, -4.817, 7.477], [-1.438, 0.664, 7.477], [-10.07, 4.651, 7.477], [-12.371, -0.332, 7.477], [-4.603, 5.149, 7.477], [-5.035, 9.883, 7.477], [-4.172, 0.415, 7.477], [-6.473, -4.568, 7.477], [-12.803, 4.402, 7.477], [-7.336, 4.9, 7.477], [-9.638, -0.083, 7.477], [-1.87, 5.398, 7.477], [-5.322, -2.076, 7.0], [-8.487, 2.408, 7.0], [-10.789, -2.575, 7.0], [-3.021, 2.907, 7.0], [-7.624, -7.06, 7.0], [-3.884, 12.375, 7.0], [-6.186, 7.392, 7.0]]}, "structure_after_dft": {"cell_A": [[-4.028, 13.953, 0.0], [-10.07, -10.465, 0.0], [0.0, 0.0, 33.597]], "symbols": ["Se", "In", "Se", "In", "Se", "Se", "In", "Se", "In", "Se", "Se", "In", "Se", "In", "Se", "Se", "In", "Se", "In", "Se", "Se", "In", "Se", "In", "Se", "Se", "In", "Se", "In", "Se", "Se", "In", "Se", "In", "Se", "Se", "In", "Se", "In", "Se", "Se", "In", "Se", "In", "Se", "Se", "In", "Se", "In", "Se", "Se", "In", "Se", "In", "Se", "Se", "In", "Se", "In", "Se", "Se", "In", "Se", "In", "Se", "Pt", "Pt", "Pt", "Pt", "Pt", "Pt", "Pt", "Pt", "Pt", "Pt", "Pt", "Pt", "Pt", "Pt", "Pt", "Pt", "Pt", "Pt", "Pt", "Pt", "Pt", "Sn", "Sn", "Sn", "Sn", "Sn", "Sn", "Sn", "Pt", "Pt", "Pt", "Pt", "Pt", "Pt", "Pt", "Pt", "Pt", "Pt", "Pt", "Pt", "Pt", "Pt", "Pt", "Pt", "Pt", "Pt", "Pt", "Pt", "Pt", "Sn", "Sn", "Sn", "Sn", "Sn", "Sn", "Sn", "Pt", "Pt", "Pt", "Pt", "Pt", "Pt", "Pt", "Pt", "Pt", "Pt", "Pt", "Pt", "Pt", "Pt", "Pt", "Pt", "Pt", "Pt", "Pt", "Pt", "Pt", "Sn", "Sn", "Sn", "Sn", "Sn", "Sn", "Sn", "Pt", "Pt", "Pt", "Pt", "Pt", "Pt", "Pt", "Pt", "Pt", "Pt", "Pt", "Pt", "Pt", "Pt", "Pt", "Pt", "Pt", "Pt", "Pt", "Pt", "Pt", "Sn", "Sn", "Sn", "Sn", "Sn", "Sn", "Sn", "Pt", "Pt", "Pt", "Pt", "Pt", "Pt", "Pt", "Pt", "Pt", "Pt", "Pt", "Pt", "Pt", "Pt", "Pt", "Pt", "Pt", "Pt", "Pt", "Pt", "Pt", "Sn", "Sn", "Sn", "Sn", "Sn", "Sn", "Sn"], "positions_A": [[-17.08, -0.572, 26.322], [-17.059, 1.753, 25.062], [-17.057, 1.752, 22.506], [-15.036, 0.533, 21.059], [-16.983, -0.551, 19.491], [-19.056, 2.891, 26.361], [-19.098, 5.215, 25.093], [-19.04, 5.204, 22.54], [-17.003, 4.076, 20.774], [-19.19, 2.875, 19.503], [-21.05, 6.421, 26.422], [-21.076, 8.693, 25.075], [-21.086, 8.691, 22.521], [-19.104, 7.49, 20.809], [-21.26, 6.249, 19.458], [-15.106, 2.915, 26.408], [-15.035, 5.203, 25.068], [-15.054, 5.259, 22.514], [-13.035, 4.064, 21.071], [-14.862, 2.802, 19.431], [-17.057, 6.382, 26.28], [-17.058, 8.727, 25.078], [-17.09, 8.698, 22.523], [-15.108, 7.604, 20.763], [-17.096, 6.393, 19.11], [-19.086, 9.859, 26.355], [-19.071, 12.194, 25.179], [-19.113, 12.165, 22.644], [-17.064, 11.043, 21.065], [-19.042, 9.967, 19.511], [-13.044, 6.394, 26.346], [-13.054, 8.702, 25.066], [-13.065, 8.702, 22.513], [-10.982, 7.56, 20.884], [-12.977, 6.309, 19.5], [-15.038, 9.811, 26.412], [-15.044, 12.188, 25.338], [-15.046, 12.143, 22.8], [-13.012, 11.06, 21.076], [-15.058, 10.107, 19.412], [-17.094, 13.337, 26.509], [-17.072, 15.684, 25.336], [-17.118, 15.712, 22.799], [-15.051, 14.528, 21.434], [-16.958, 13.415, 19.833], [-8.984, 6.386, 26.324], [-9.008, 8.707, 25.087], [-9.009, 8.709, 22.543], [-7.026, 7.571, 20.89], [-9.001, 6.291, 19.477], [-11.03, 9.841, 26.331], [-11.021, 12.202, 25.195], [-10.97, 12.172, 22.661], [-9.018, 10.99, 20.881], [-11.114, 9.921, 19.488], [-13.004, 13.343, 26.517], [-13.032, 15.69, 25.339], [-12.989, 15.724, 22.803], [-11.011, 14.513, 21.103], [-13.113, 13.426, 19.866], [-15.053, 16.885, 26.51], [-15.055, 19.166, 25.173], [-15.054, 19.222, 22.638], [-13.069, 18.017, 21.041], [-15.064, 16.737, 19.836], [-0.01, 0.002, 17.093], [-3.165, 4.501, 17.043], [-5.51, -0.473, 17.068], [-7.788, -5.474, 17.004], [-6.346, 9.011, 17.068], [-8.651, 3.983, 16.963], [-10.95, -0.988, 16.964], [-5.165, 11.448, 16.975], [-4.324, 1.978, 17.047], [-6.642, -3.024, 17.066], [-8.912, -8.021, 17.066], [-7.474, 6.456, 17.011], [-9.774, 1.473, 16.968], [-2.006, 6.96, 17.089], [-12.495, 1.255, 16.967], [-1.558, 2.233, 17.042], [-3.871, -2.722, 16.997], [-10.17, 6.226, 17.06], [-4.703, 6.748, 17.067], [-7.032, 1.766, 17.099], [-9.342, -3.219, 16.98], [-2.752, -0.265, 16.878], [-5.899, 4.264, 16.883], [-8.223, -0.747, 17.082], [-10.475, -5.745, 16.878], [-5.032, -5.232, 16.882], [-11.346, 3.716, 17.059], [-3.587, 9.238, 17.057], [-11.22, 2.159, 14.575], [-10.357, -7.309, 14.575], [-2.589, -1.827, 14.575], [-8.919, 7.142, 14.575], [-3.452, 7.641, 14.575], [-5.754, 2.658, 14.575], [-8.056, -2.326, 14.575], [-12.371, -0.332, 14.575], [-1.438, 0.664, 14.575], [-7.768, 9.634, 14.575], [-10.07, 4.651, 14.575], [-4.603, 5.149, 14.575], [-6.905, 0.166, 14.575], [-9.206, -4.817, 14.575], [-9.638, -0.083, 14.575], [-12.803, 4.402, 14.575], [-5.035, 9.883, 14.575], [-7.336, 4.9, 14.575], [-1.87, 5.398, 14.575], [-4.172, 0.415, 14.575], [-6.473, -4.568, 14.575], [-3.884, 12.375, 14.694], [-3.021, 2.907, 14.694], [-5.322, -2.076, 14.694], [-7.624, -7.06, 14.694], [-6.186, 7.392, 14.694], [-8.487, 2.408, 14.694], [-10.789, -2.575, 14.694], [-8.343, 0.83, 12.218], [-11.508, 5.315, 12.218], [-3.74, 10.797, 12.218], [-6.042, 5.814, 12.218], [-10.645, -4.153, 12.218], [-2.877, 1.329, 12.218], [-5.179, -3.654, 12.218], [-9.494, -1.661, 12.218], [-12.659, 2.824, 12.218], [-4.891, 8.305, 12.218], [-7.193, 3.322, 12.218], [-1.726, 3.82, 12.218], [-4.028, -1.163, 12.218], [-6.33, -6.146, 12.218], [-6.761, -1.412, 12.218], [-9.926, 3.073, 12.218], [-12.227, -1.91, 12.218], [-4.459, 3.571, 12.218], [-9.063, -6.395, 12.218], [-1.295, -0.914, 12.218], [-7.624, 8.056, 12.218], [-11.076, 0.581, 12.169], [-10.213, -8.887, 12.169], [-6.473, 10.548, 12.169], [-8.775, 5.564, 12.169], [-3.309, 6.063, 12.169], [-5.61, 1.08, 12.169], [-7.912, -3.904, 12.169], [-5.466, -0.498, 9.844], [-8.631, 3.986, 9.844], [-10.933, -0.997, 9.844], [-3.165, 4.485, 9.844], [-7.768, -5.482, 9.844], [0.0, 0.0, 9.844], [-6.33, 8.97, 9.844], [-6.617, -2.99, 9.844], [-9.782, 1.495, 9.844], [-2.014, 6.976, 9.844], [-4.316, 1.993, 9.844], [-8.919, -7.973, 9.844], [-5.179, 11.461, 9.844], [-7.48, 6.478, 9.844], [-3.884, -2.741, 9.844], [-7.049, 1.744, 9.844], [-9.35, -3.239, 9.844], [-1.582, 2.242, 9.844], [-10.213, 6.229, 9.844], [-12.515, 1.246, 9.844], [-4.747, 6.727, 9.844], [-8.2, -0.748, 9.756], [-11.364, 3.737, 9.756], [-3.596, 9.219, 9.756], [-5.898, 4.236, 9.756], [-10.501, -5.731, 9.756], [-2.733, -0.249, 9.756], [-5.035, -5.232, 9.756], [-2.589, -1.827, 7.479], [-5.754, 2.658, 7.479], [-8.056, -2.326, 7.479], [-10.357, -7.309, 7.479], [-8.919, 7.142, 7.479], [-11.22, 2.159, 7.479], [-3.452, 7.641, 7.479], [-7.768, 9.634, 7.479], [-6.905, 0.166, 7.479], [-9.206, -4.817, 7.479], [-1.438, 0.664, 7.479], [-10.07, 4.651, 7.479], [-12.371, -0.332, 7.479], [-4.603, 5.149, 7.479], [-5.035, 9.883, 7.479], [-4.172, 0.415, 7.479], [-6.473, -4.568, 7.479], [-12.803, 4.402, 7.479], [-7.336, 4.9, 7.479], [-9.638, -0.083, 7.479], [-1.87, 5.398, 7.479], [-5.322, -2.076, 7.136], [-8.487, 2.408, 7.136], [-10.789, -2.575, 7.136], [-3.021, 2.907, 7.136], [-7.624, -7.06, 7.136], [-3.884, 12.375, 7.136], [-6.186, 7.392, 7.136]]}}], "notes_on_the_results": {"notes": ["in the first cell, the atoms of the sheet's lowest plane lie from 2.09 to 2.85 Å over the contact's top plane, and the barriers are means over places that differ by up to 0.08 eV", "in the second cell, the atoms of the sheet's lowest plane lie from 2.10 to 2.85 Å over the contact's top plane, and the barriers are means over places that differ by up to 0.10 eV", "the sheet is polar, so its ionisation energy and affinity are those of the side that faces the contact; on the free sheet's far side the vacuum level differs from that side's by −1.36 eV, in r²SCAN", "in the slab's own method the sheet's conduction edge lies at −0.46 eV from the Fermi level, so with 0.1 eV of smearing electrons enter that band and hold the Fermi level there; the electron barrier uses HSE06's edge with its spin–orbit shift, which lies at +0.13 eV from that one", "the sheet is chemically bound, by over 1 J/m², so mixed states may lie in its gap, and the barriers only say where the free sheet's edges would lie"]}, "run_times": ["starting structure from the learned potential PET-MAD, 2 runs (177 to 205 atoms): 125 to 176 s each on 16 vCPUs (AMD EPYC).", "r²SCAN+rVV10 relaxation in our DFT code, 2 runs (177 to 205 atoms): 4,763 to 5,737 s each on 60 vCPUs (Intel Xeon).", "r²SCAN+rVV10 single point in our DFT code, 2 runs (177 to 205 atoms): 600 to 720 s each on 60 vCPUs (Intel Xeon).", "r²SCAN+rVV10 single points on the whole and its two parts in our DFT code, 2 runs (177 to 205 atoms): 1,167 to 1,195 s each on 60 vCPUs (AMD EPYC)."]}